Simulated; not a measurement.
{"formula": "Mn3Cr3Ti2O16", "space_group": "P1", "property": "effective masses", "method": {"name": "r²SCAN+U without spin–orbit coupling or phonons, as the bare bands' conductivity masses, averaged over each edge's carriers at 300 K", "program": "The DFT code and BoltzTraP2 26.3.1"}, "notes": ["A carrier's mass is the harmonic mean over directions.", "The distance to the next band is the least at one k-point, among the states within 0.1 eV of the edge.", "A density-of-states mass is that of one band with both spins which would hold as many carriers.", "The moments are held in their order, which a real crystal may have lost at 300 K. Another order, even of nearly the same energy, can halve or double a heavy mass.", "Values are capped at 50 mₑ. A heavier mass is only rough, and the interpolation's noise can make it far too light.", "These masses can depend strongly on the U, and with the same U two codes differed by a quarter in one of our tests. Real carriers in such a crystal may hop as small polarons, which are left out.", "Coordinates of k are in the reciprocal axes of the conventional cell.", "The remaining notes are on the crystal's structure and ground state.", "In our tests on oxides, the gap in r²SCAN with a U missed measured ones by 0.5 eV on average, and was about as often too wide as too narrow.", "r²SCAN+U can choose the wrong magnetic order, or give one to a crystal that really has none.", "With a U, an order of the d orbitals can distort a crystal far more than it really does."], "caution": "Some of these results are doubtful; see the notes after them.", "structure": {"cell": {"a": 5.709, "b": 5.716, "c": 8.939, "alpha": 89.47, "beta": 89.54, "gamma": 60.46}, "sites": [["Mn", "1a", 0, 0, 0], ["Mn", "1a", 0.1738, 0.1781, 0.5028], ["Mn", "1a", 0.5077, 0.9976, 0.9989], ["Cr", "1a", 0.1711, 0.6713, 0.4883], ["Cr", "1a", 0.4955, 0.4991, 0.0043], ["Cr", "1a", 0.6747, 0.6781, 0.5102], ["Ti", "1a", 0.0008, 0.4839, 0.2205], ["Ti", "1a", 0.6888, 0.173, 0.7219], ["O", "1a", 0.0064, 0.0061, 0.6116], ["O", "1a", 0.0228, 0.5016, 0.611], ["O", "1a", 0.1731, 0.1594, 0.1128], ["O", "1a", 0.1743, 0.6609, 0.1097], ["O", "1a", 0.2999, 0.3544, 0.3734], ["O", "1a", 0.3335, 0.8383, 0.8966], ["O", "1a", 0.3376, 0.8435, 0.4026], ["O", "1a", 0.3835, 0.3097, 0.8805], ["O", "1a", 0.5128, 0, 0.6107], ["O", "1a", 0.5166, 0.5016, 0.6085], ["O", "1a", 0.6703, 0.6571, 0.1087], ["O", "1a", 0.6747, 0.153, 0.1106], ["O", "1a", 0.8184, 0.8733, 0.8779], ["O", "1a", 0.8211, 0.311, 0.88], ["O", "1a", 0.8642, 0.3557, 0.383], ["O", "1a", 0.8642, 0.7888, 0.3757]], "relaxed_in": "r²SCAN+U (U = 1.7 eV on Mn, 1 eV on Cr and 1.4 eV on Ti)", "starting_structure": "a calculated one from the Materials Project"}, "values": {"electron_mass_mₑ": 6.8, "electron_masses_by_direction_mₑ": {"at 19° from b": 3.1, "at 19° from the normal to the bc plane": 8.7, "along c": "over 50"}, "electron_density_of_states_mass_mₑ": 4.6, "effective_density_of_conduction_states_at_300_K_per_cm3": 2.5e+20, "conduction_bottom_at": "zone-boundary point k = (0, 0, 0.5)", "distance_to_the_next_conduction_band_of_its_spin_eV": 0.11, "distance_to_the_conduction_bottom_of_the_other_spin_eV": 1.55, "hole_mass_mₑ": 6.9, "hole_masses_by_direction_mₑ": {"at 19° from [1−10]": 3.6, "at 8° from [011]": 10, "at 21° from [11−1]": 16}, "hole_density_of_states_mass_mₑ": 6.5, "effective_density_of_valence_states_at_300_K_per_cm3": 4.1e+20, "valence_top_at": "near k = (−0.23, 0.18, 0.07)", "distance_to_the_next_valence_band_of_its_spin_eV": 0.05, "distance_to_the_valence_top_of_the_other_spin_eV": 0.88}, "ground_state": {"method": "r²SCAN+U", "program": "dft", "energy_above_hull_meV_per_atom": 101, "magnetic_order": "ferromagnetic"}, "notes_on_the_results": {"notes": ["Electrons, whose edge lies at the zone-boundary point k = (0, 0, 0.5): 3.12 mₑ at 19° from b, 8.73 at 19° from the normal to the bc plane and 250 along c, with a harmonic mean of 6.83. Their density-of-states mass, that of one band with both spins which would hold as many carriers as all their valleys do, is 4.62 mₑ. At the edge's own wavevector, the next band of its spin lies 0.26 eV higher. Among the states within 0.1 eV of the edge, that vertical distance falls to about 0.11 eV. The other spin's edge lies about 1.55 eV higher.", "HSE06 puts the valence top at zone-boundary point k = (0, 0.5, 0), so the holes' masses may differ from these.", "The gap of these bands, 0.65 eV, is well under HSE06's, 2.17, but HSE06 can overstate the gaps of such compounds, so either may be the nearer.", "The remaining notes are on the crystal's structure and ground state.", "The crystal's relaxation began in space group Cm with 24 atoms in the primitive cell, and didn't keep that symmetry."], "on_the_method": {"known_error": "We have no test on magnets or on bands as narrow as its electrons' and holes', whose masses depend strongly on the functional and the U, and whose real carriers often hop as small polarons."}}, "run_times": {"this_property": ["r²SCAN+U single point with band energies, 6 runs (24 atoms, 196 k-points, spin-polarised): from 59 s (bands at 1 k-point) to 3.0 min (bands at 320 k-points) on 16 vCPUs (AMD EPYC), summing to 12 min.", "BoltzTraP2, band interpolation and Boltzmann transport (24 atoms, 8 bands, 428 irreducible k-points): 9 s on 4 vCPUs (AMD EPYC).", "Together these used 3.2 vCPU-hours."]}}